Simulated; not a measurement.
{"formula": "Cu4ZnSn", "space_group": "F-43m", "property": "Mössbauer parameters", "of": {"nucleus": "119Sn"}, "method": {"name": "r²SCAN", "program": "dft", "known_error": "In our tests its isomer shifts missed 27 measured ones by 0.12 mm/s on average, and its splittings were typically a quarter off, and too large for tin(II)."}, "notes": ["The parameters are for atoms at rest. Velocities are for the γ ray of 23.87 keV.", "The isomer shift is against CaSnO₃ or SnO₂, from the density at the nucleus by a straight line that is fitted to the measured shifts of 27 sites. How well it ranks similar crystals hasn't been tested.", "The values leave out spin–orbit coupling.", "The remaining notes are on the crystal's structure and ground state.", "r²SCAN puts grey tin, the reference for Sn, about 0.1 eV per atom too far below white tin, the metal (against the real difference in Mehl et al., arXiv:2010.07168). So a metal's formation energy can be about 0.1 eV too high for each Sn atom, as our fit to measured intermetallics also finds, with a wide scatter. That changes its energy above the hull only where elemental Sn is a competing phase."], "structure": {"cell": {"a": 6.911}, "sites": [["Cu", "16e", 0.6255, 0.6255, 0.6255], ["Zn", "4a", 0, 0, 0], ["Sn", "4c", 0.25, 0.25, 0.25]], "relaxed_in": "r²SCAN", "starting_structure": "a calculated one from the Alexandria database"}, "values": {"sites": {"Sn": {"isomer_shift_mm_per_s": 1.7, "quadrupole_splitting_mm_per_s": 0}}}, "ground_state": {"method": "r²SCAN", "program": "dft", "energy_above_hull_meV_per_atom": 77, "magnetic_order": "none"}, "notes_on_the_results": {"notes": ["By Löwdin's projections, Sn's valence shell holds 1.61 s and 3.47 p electrons. These counts move charge from anions to cations, so they compare only between sites with like neighbours, and to about 0.03 electron. In a few test crystals an s electron was worth about +3.6 mm/s of shift, and a p electron −0.4.", "The remaining notes are on the crystal's structure and ground state.", "The crystal's relaxation began in space group R3m with 6 atoms in the primitive cell, and ended within 0.03 Å of the higher symmetry of space group F-43m."]}, "run_times": {"this_property": ["r²SCAN single point with electric field gradients (6 atoms, 17×17×17 k-mesh): 27 s on 16 vCPUs (AMD EPYC).", "r²SCAN single point with electric field gradients (6 atoms, 13×13×13 k-mesh): 43 s on 4 vCPUs (AMD EPYC).", "r²SCAN single point (6 atoms, 10×10×10 k-mesh): 25 s on 4 vCPUs (AMD EPYC).", "Together these used 12 vCPU-minutes."]}}